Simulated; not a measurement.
{"formula": "V5Mo2Cr2", "space_group": "P-1", "property": "electric field gradients and quadrupole couplings", "method": {"name": "r²SCAN", "program": "dft", "known_error": "In our tests on 74 crystals, none a known magnet or with a U, 83 quadrupole couplings lay typically 10% from the measured ones, but small ones can be far off, and in four salts with nearly degenerate d orbitals Fe's Mössbauer splittings were mostly 1.6 to 3 times too large."}, "notes": ["The gradients are for atoms at rest. Vzz is the tensor's principal value of largest size. A coupling is the size of eQVzz/h, for the isotope's tabulated quadrupole moment Q (Stone, IAEA, INDC(NDS)-0833, 2021). A site's number counts its element's sites in the structure's order.", "The gradients are those of the magnetic state, whose order, uneven filling of the orbitals or slight distortion can give a site a gradient or an asymmetry that the structure's symmetry forbids. Where it makes a site's atoms differ, the largest is given. An NQR line leaves out the hyperfine field of that order, which would split it.", "The remaining notes are on the crystal's structure and ground state.", "r²SCAN puts the magnetic metals Cr, Fe and Co too low in energy beside many of their compounds, so one that has been made can seem unstable, most of all where that element is among its competing phases."], "caution": "Some of these results are doubtful; see the notes after them.", "values": {"sites": {"V1": {"Vzz_1e21_V_per_m2": -0.69, "asymmetry": 0.47, "Vzz_axis": "at 76° to its shortest bond (to Mo)", "isotope": "51V", "quadrupole_coupling_size_MHz": 0.873, "highest_NQR_line_MHz": 0.183}, "V2": {"Vzz_1e21_V_per_m2": 0.44, "asymmetry": 0.03, "Vzz_axis": "along its bonds to Mo and V", "isotope": "51V", "quadrupole_coupling_size_MHz": 0.551, "highest_NQR_line_MHz": 0.118}, "V3": {"Vzz_1e21_V_per_m2": -0.33, "asymmetry": 0.97, "Vzz_axis": "at 35° to its shortest bond (to Cr)", "isotope": "51V", "quadrupole_coupling_size_MHz": 0.42, "highest_NQR_line_MHz": 0.081}, "Mo": {"Vzz_1e21_V_per_m2": -2.7, "asymmetry": 0.25, "isotope": "95Mo", "quadrupole_coupling_size_MHz": 1.44, "highest_NQR_line_MHz": 0.426}, "Cr": {"Vzz_1e21_V_per_m2": -0.38, "asymmetry": 0.68, "isotope": "53Cr", "quadrupole_coupling_size_MHz": 1.39, "highest_NQR_line_MHz": 0.747}}}, "structure": {"cell": {"a": 2.624, "b": 6.504, "c": 7.274, "alpha": 99.83, "beta": 89.71, "gamma": 96.98}, "sites": [["V", "1a", 0, 0, 0], ["V", "2i", 0.1026, 0.3311, 0.5514], ["V", "2i", 0.4458, 0.3285, 0.2267], ["Mo", "2i", 0.2215, 0.6726, 0.1159], ["Cr", "2i", 0.3367, 0.9955, 0.6592]], "relaxed_in": "r²SCAN", "starting_structure": "a calculated one from the Alexandria database"}, "ground_state": {"method": "r²SCAN", "program": "dft", "energy_above_hull_meV_per_atom": 75, "magnetic_order": "antiferromagnetic"}, "notes_on_the_results": {"notes": ["By Löwdin's projections, V1's d orbitals hold 3.96 electrons, and dxy + dx²−y² − (dxz + dyz)/2 − dz² is 0.00, with z along the axis of Vzz; V2's d orbitals hold 3.98 electrons, and dxy + dx²−y² − (dxz + dyz)/2 − dz² is −0.04, with z along the axis of Vzz; V3's d orbitals hold 3.97 electrons, and dxy + dx²−y² − (dxz + dyz)/2 − dz² is +0.02, with z along the axis of Vzz. These counts move charge from anions to cations, so they compare only between sites with like neighbours, and to about 0.03 electron. A positive imbalance makes Vzz more positive, but uneven p orbitals, which aren't counted, often outweigh it.", "At Mo and Cr, a coarser mesh of k-points may change the gradient by up to a quarter, or by 0.04 × 10²¹ V/m² where it is small.", "Where the asymmetry is near 1, Vzz's sign and axis say little.", "The remaining notes are on the crystal's structure and ground state.", "Only some starts reach its moments, and DFT often gives such a metal moments that the real one lacks, so this one's may not be real."]}, "run_times": {"this_property": ["r²SCAN single point with electric field gradients, 2 runs (18 atoms, spin-polarised): 2.7 min (420 k-points) and 5.3 min (832 k-points) on 16 vCPUs (AMD EPYC).", "r²SCAN single point (18 atoms, 420 k-points, spin-polarised): 3.7 min on 16 vCPUs (AMD EPYC).", "Together these used 3.1 vCPU-hours."]}}